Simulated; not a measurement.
{"series": "The resistivity of foreign atoms on the Si site of FeSi2 (α phase, with no vacancies)", "what_changes": "the foreign element", "about": "These values are gathered from the members' own records, and the series may have further members that aren't given here. A pair of members is compared in the methods that have both. The methods disagree on it if two put it in opposite orders, each by more than any stated margin, and it's otherwise too close to tell if one is within that margin. Signs are counted likewise. A percentage is null where the mean size is within the margin. Agreement between methods doesn't show that they're right.", "quantities": [{"quantity": "the added resistivity in the dilute limit, in µΩ·cm per at.%, as a mean over directions", "methods_and_checks": ["The cold residual resistivity of a lone relaxed defect, by plane-wave PAW DFT, with no spin–orbit coupling. This method passed its lab check on elemental metals. The main method differed from the measured residual resistivities of 67 solutes and vacancies, in 12 elemental metals, by 30% on average, where our limit for passing is 35%. The 6 vacancies were off by a factor of 1.6 on average (5 too high), and the 12 solutes in cobalt by a factor of 1.6 on average (11 too low). The worst was a magnetic solute, too low by a factor of 4.9 in r²SCAN, but within a quarter in three other functionals. The main method differed from 6 less certain values, among them Ru's only two, by a factor of 2.3 on average. We found no measurement for Rh, Ir or a compound."], "members": [{"member": "C bound to a vacancy on the Si site"}, {"member": "N bound to a vacancy on the Si site"}, {"member": "O begun on the Si site, with a host atom displaced"}, {"member": "Cl bound to a vacancy on the Si site"}]}]}